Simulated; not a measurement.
{"subject": "Diffusion of one Nb adatom at a B step (with a triangular microfacet) of Ir(111)", "series": ["Adatoms at a B step (with a triangular microfacet) of Ir(111), in which the adatom changes", "Nb adatoms at a B step (with a triangular microfacet) of metals' close-packed faces, in which the substrate's metal changes"], "substrate": "The cell has Ir₉₆ and one adatom, in 10.84 × 12.72 Å at 90°, and is 24.9 Å high. It was cut from the fcc crystal (a = 3.834 Å in r²SCAN+rVV10), with close-packed rows along x, and its lowest 48 atoms are held. The slab is the vicinal (3 3 2) face, whose straight steps have no kinks and lie only five or six rows apart. The clean slab was relaxed in each semilocal method, also from one random shake, which found nothing lower by over 0.02 eV. No other reconstruction was tried, whatever the real face does.", "method": {"r²SCAN+rVV10": "Plane-wave PAW in the DFT code, with a cutoff of 570 eV (the middle of a smooth one), 3 × 3 k-points centred on Γ, Gaussian smearing of 0.15 eV extrapolated to zero, and a dipole correction. Sites and saddles were run without spin, unless a test of each found a lower magnetic state. Each site and saddle is converged to 0.03 eV/Å on DFT's own forces, and each saddle's DFT curvature along its path is negative or nearly zero, unless a doubt says otherwise. Forces had an SCF tolerance of 1e-6 eV an atom, which is looser than the default. Each energy had the default, and the program's search for lower electronic states.", "PBEsol": "Converged in the same way at its own lattice constant (-0.1%), with a cutoff of 420 eV. Its points began at r²SCAN+rVV10's, and it had no search of its own for other sites or paths.", "RPBE": "Converged in the same way at its own lattice constant (+1.4%), with a cutoff of 420 eV. Its points began at r²SCAN+rVV10's, and it had no search of its own for other sites or paths.", "search": "The learned potential PET-MAD-S v1.6.0, corrected to this case's 39 r²SCAN+rVV10 points, proposed the structures. From 19 unlike places it found 8 sites and traced 5 paths between sites, and 1 exchange with one surface atom, of which DFT followed the lowest if it came within about 0.6 eV of the hops. Every energy here is DFT's, but which sites a saddle joins, and the stability of each point in other directions, rest on that corrected potential.", "left_out": "The energies have no zero-point or thermal part, and no spin–orbit coupling. The cell is neutral, and the surface has no defects but those named."}, "known_errors": ["Against 5 measured barriers along steps, r²SCAN+rVV10's median error is 35% (0.27 eV), and against 10 measured Ehrlich–Schwoebel barriers it is 0.15 eV (120% of their mean size), with 0.68 eV the worst. PBEsol's are 39% and 136%, and RPBE's 30% and 98%. Always guessing the median measured value would err by 18% and 0.05 eV (44%), so both miss our marks. It was noticed afterwards that one measured descent probably counts from a trap at the step's brink. Counted so, r²SCAN+rVV10's median error falls to 0.10 eV (85%), which still misses. Real steps have kinks, at which descent can be easier. On flat faces, mostly of metals, r²SCAN+rVV10's barriers have a median error of 26% against 87 measurements, which misses our mark of 20%.", "Against 26 measured adsorption energies of metal atoms, nearly all on metals, r²SCAN+rVV10's median error is 26% (0.53 eV; always guessing the measured median gives 15%), and it binds too strongly in 21. That misses our mark of 10%.", "A harder search from other starts, begun on another potential, was made for 7 random cases of this sort (1 slower one had not ended, and may do worse). It changed none of 27 barriers by over 0.03 eV, and 1 more had a value in only one of the searches. Rearranged structures are only met by chance, and it met one over 0.1 eV below the usual search's lowest in none of those cases.", "In 4 random cases at steps, one more layer with a finer k-mesh and more vacuum changed barriers by a mean of 0.02 eV (4% of their mean size) and at most 0.05 eV, and adsorption energies by a mean of 0.01 eV (1% or less of their mean size) and at most 0.01 eV. It changed one case's Ehrlich–Schwoebel barriers by more, from +0.09 to -0.06 eV by a hop, and from -0.07 to -0.16 by exchange. Wider terraces weren't tried. "], "meanings": "An adsorption energy is from the clean slab and the free atom, and is negative where the atom binds. The terrace's hop runs along the step, between the first and second rows behind the edge's own. A barrier for descending counts from the lowest site at the brink, or from the terrace's if the brink has none. An Ehrlich–Schwoebel barrier is the descent's saddle less that of the terrace's hop. In an exchange the adatom takes the place of an atom of the edge, and pushes it out to the step's foot. Exchange on the terrace and along the foot isn't covered, though on some (100) faces it is the terrace's easier move.", "doubts": ["Some of these results are doubtful; see the notes after them."], "energies_eV": {"barrier for hopping on the terrace": {"r²SCAN+rVV10": 0.491, "PBEsol": 0.484, "RPBE": 0.463}, "barrier for hopping along the step's foot": {"r²SCAN+rVV10": 0.783, "PBEsol": 0.736, "RPBE": 0.663}, "barrier for descending by a hop": {"r²SCAN+rVV10": 0.857, "PBEsol": 0.838, "RPBE": 0.777}, "Ehrlich–Schwoebel barrier, by a hop": {"r²SCAN+rVV10": 0.525, "PBEsol": 0.463, "RPBE": 0.444}, "barrier for descending by exchange": {"r²SCAN+rVV10": 0.447, "PBEsol": 0.501, "RPBE": 0.446}, "Ehrlich–Schwoebel barrier, by exchange": {"r²SCAN+rVV10": 0.114, "PBEsol": 0.125, "RPBE": 0.114}, "energy at the step's foot, from the terrace": {"r²SCAN+rVV10": -0.988, "PBEsol": -1.002, "RPBE": -0.754}, "adsorption energy at the step's foot": {"r²SCAN+rVV10": -8.14, "PBEsol": -8.861, "RPBE": -7.42}}, "agreement_between_methods": ["The barrier for hopping along the step's foot spans 0.120 eV among these 3 methods, or 16% of their mean size.", "The adsorption energy at the step's foot spans 1.441 eV among these 3 methods, or 18% of their mean size.", "Of descent by a hop and descent by exchange, descent by exchange is lower in r²SCAN+rVV10, PBEsol and RPBE.", "They agree on the sign of each energy that more than one of them gives."], "rates_per_second": {"about": "At 25, 100, 250 and 400 °C, for crossing one copy of that saddle from the site that its barrier counts from, by transition-state theory with no tunnelling or recrossing. Every method takes r²SCAN+rVV10's prefactors, which treat the adatom alone, on a held slab, as a quantum harmonic oscillator. The prefactors haven't been checked against measurements, and an error of 0.1 eV in a barrier changes a rate 49-fold at 25 °C and 5.6-fold at 400 °C.", "hopping on the terrace": {"prefactor": "3.1e12, 3.1e12, 3.1e12, 3.1e12 (from vibrations of 3.7, 3.9 and 8.3 THz at the site, and 4.7 and 8.2 THz across the saddle)", "r²SCAN+rVV10": "1.6e4, 7.3e5, 5.8e7, 6.5e8", "PBEsol": "2.1e4, 9.1e5, 6.8e7, 7.4e8", "RPBE": "4.7e4, 1.7e6, 1.1e8, 1.1e9", "fastest_over_slowest": "3, 2.4, 1.9, 1.6"}, "hopping along the step's foot": {"prefactor": "1.8e12, 1.8e12, 1.8e12, 1.8e12 (from vibrations of 2.6, 3.7 and 7.0 THz at the site, and 6.1 and 6.3 THz across the saddle)", "r²SCAN+rVV10": "1.0e-1, 4.7e1, 5.1e4, 2.4e6", "PBEsol": "6.4e-1, 2.0e2, 1.4e5, 5.5e6", "RPBE": "1.1e1, 2.0e3, 7.2e5, 1.9e7", "fastest_over_slowest": "1.1e2, 42, 14, 7.9"}, "descending by a hop": {"prefactor": "2.6e12, 2.6e12, 2.6e12, 2.6e12 (from vibrations of 3.5, 4.0 and 8.2 THz at the site, and 5.3 and 8.1 THz across the saddle)", "r²SCAN+rVV10": "8.6e-3, 7.0e0, 1.5e4, 1.0e6", "PBEsol": "1.8e-2, 1.3e1, 2.2e4, 1.4e6", "RPBE": "1.9e-1, 8.4e1, 8.6e4, 4.0e6", "fastest_over_slowest": "23, 12, 5.9, 4"}, "descending by exchange": {"prefactor": "3.1e12, 3.1e12, 3.1e12, 3.1e12 (assumed to be that for hopping on the terrace, so these rates may be tenfold off or more)", "r²SCAN+rVV10": "8.7e4, 2.9e6, 1.5e8, 1.4e9", "PBEsol": "1.1e4, 5.3e5, 4.6e7, 5.5e8", "RPBE": "9.0e4, 3.0e6, 1.6e8, 1.4e9", "fastest_over_slowest": "8.5, 5.5, 3.4, 2.6"}}, "sites_and_saddles_in_r²SCAN+rVV10": {"terrace site": {"nearest_neighbours_A": "3 Ir at 2.40", "distance_beyond_the_edge's_row_A": -3.81, "height_over_the_edge's_row_A": 1.9, "most_displaced_atom_of_the_slab": "Ir, by 0.15 Å", "adatom's_Bader_charge_e": 1.2, "adatom's_Hirshfeld_moment_muB": 0.0, "change_in_the_work_function_eV": -0.92, "atoms_around_the_adatom_A": "Nb 0.00 0.00 0.00; Ir -1.44 -0.48 -1.86; Ir 1.44 -0.48 -1.86; Ir 0.00 1.93 -1.43; Ir 0.00 -2.76 -2.35; Ir 2.73 1.87 -1.56; Ir -2.73 1.87 -1.56; Ir 0.00 0.72 -3.96"}, "saddle on the terrace": {"energy_over_the_terrace_site_eV": 0.491, "nearest_neighbours_A": "1 Ir at 2.32, 1 Ir at 2.33", "distance_beyond_the_edge's_row_A": -3.36, "height_over_the_edge's_row_A": 1.9, "most_displaced_atom_of_the_slab": "Ir, by 0.16 Å", "adatom's_Bader_charge_e": 1.19, "adatom's_Hirshfeld_moment_muB": 0.0, "change_in_the_work_function_eV": -0.92, "adatom's_rough_share_of_the_motion_along_the_path": 0.92, "atoms_around_the_adatom_A": "Nb 0.00 0.00 0.00; Ir -0.80 1.53 -1.55; Ir 0.71 -0.98 -1.99; Ir 1.96 1.38 -1.49; Ir -2.09 -0.87 -1.95; Ir 0.63 3.69 -1.27; Ir 3.37 -0.88 -2.03; Ir -0.74 -3.21 -2.44; Ir -3.48 1.43 -1.64; Ir -0.74 0.27 -4.04"}, "site at the brink": {"energy_over_the_terrace_site_eV": 0.158, "nearest_neighbours_A": "2 Ir at 2.39, 1 Ir at 2.43", "distance_beyond_the_edge's_row_A": -1.5, "height_over_the_edge's_row_A": 1.86, "most_displaced_atom_of_the_slab": "Ir, by 0.14 Å", "adatom's_Bader_charge_e": 1.18, "adatom's_Hirshfeld_moment_muB": 0.0, "change_in_the_work_function_eV": -0.92, "atoms_around_the_adatom_A": "Nb 0.00 0.00 0.00; Ir 1.45 -0.49 -1.84; Ir -1.45 -0.48 -1.84; Ir 0.00 1.89 -1.51; Ir 0.00 -2.72 -2.30; Ir 2.73 1.82 -1.55; Ir -2.73 1.82 -1.55; Ir 0.00 0.76 -3.94"}, "saddle of the descent by a hop": {"energy_over_the_terrace_site_eV": 1.016, "nearest_neighbours_A": "2 Ir at 2.28", "distance_beyond_the_edge's_row_A": 0.92, "height_over_the_edge's_row_A": 1.55, "most_displaced_atom_of_the_slab": "Ir, by 0.14 Å", "adatom's_Bader_charge_e": 1.05, "adatom's_Hirshfeld_moment_muB": 0.0, "change_in_the_work_function_eV": -0.99, "adatom's_rough_share_of_the_motion_along_the_path": 0.98, "atoms_around_the_adatom_A": "Nb 0.00 0.00 0.00; Ir -1.48 -0.61 -1.63; Ir 1.48 -0.61 -1.63; Ir 0.00 -2.84 -2.01; Ir 0.00 0.68 -3.54; Ir 4.08 -0.63 -1.69; Ir -4.08 -0.63 -1.69; Ir 2.74 -2.89 -2.04; Ir -2.74 -2.89 -2.04"}, "saddle of the descent by exchange": {"energy_over_the_terrace_site_eV": 0.605, "nearest_neighbours_A": "1 Ir at 2.31, 1 Ir at 2.46, 1 Ir at 2.51", "distance_beyond_the_edge's_row_A": -0.67, "height_over_the_edge's_row_A": 1.33, "most_displaced_atom_of_the_slab": "Ir, by 1.25 Å, with its neighbours 1 Nb at 2.31, 1 Ir at 2.53 Å", "adatom's_Bader_charge_e": 1.31, "adatom's_Hirshfeld_moment_muB": 0.0, "change_in_the_work_function_eV": -0.63, "adatom's_rough_share_of_the_motion_along_the_path": 0.32, "atoms_around_the_adatom_A": "Nb 0.00 0.00 0.00; Ir -0.29 2.09 -0.94; Ir 1.34 -1.36 -1.55; Ir -1.49 -1.33 -1.52; Ir 2.59 0.90 -1.14; Ir -2.75 0.96 -1.16; Ir -0.09 -0.16 -3.53; Ir 1.27 2.19 -3.07; Ir -0.09 -3.62 -1.94; Ir -1.50 2.19 -3.17"}, "site at the step's foot": {"energy_over_the_terrace_site_eV": -0.988, "nearest_neighbours_A": "1 Ir at 2.51, 2 Ir at 2.61, 2 Ir at 2.63", "distance_beyond_the_edge's_row_A": 2.35, "height_over_the_edge's_row_A": -0.03, "most_displaced_atom_of_the_slab": "Ir, by 0.12 Å", "adatom's_Bader_charge_e": 1.34, "adatom's_Hirshfeld_moment_muB": 0.0, "change_in_the_work_function_eV": -0.38, "atoms_around_the_adatom_A": "Nb 0.00 0.00 0.00; Ir 0.00 -1.03 -2.29; Ir -1.37 1.28 -1.82; Ir 1.37 1.28 -1.82; Ir -1.36 -2.22 -0.35; Ir 1.36 -2.22 -0.35; Ir -2.73 -1.00 -2.24; Ir 2.74 -1.00 -2.24; Ir 0.00 3.60 -1.51"}, "saddle along the step's foot": {"energy_over_the_terrace_site_eV": -0.205, "nearest_neighbours_A": "2 Ir at 2.38, 2 Ir at 2.67", "distance_beyond_the_edge's_row_A": 2.25, "height_over_the_edge's_row_A": -0.08, "most_displaced_atom_of_the_slab": "Ir, by 0.15 Å", "adatom's_Bader_charge_e": 1.31, "adatom's_Hirshfeld_moment_muB": 0.0, "change_in_the_work_function_eV": -0.43, "adatom's_rough_share_of_the_motion_along_the_path": 0.94, "atoms_around_the_adatom_A": "Nb 0.00 0.00 0.00; Ir 0.00 -2.37 -0.23; Ir 0.00 1.50 -1.85; Ir -1.37 -0.91 -2.10; Ir 1.37 -0.91 -2.10; Ir -2.72 -2.24 -0.26; Ir 2.72 -2.24 -0.26; Ir -2.72 1.40 -1.84; Ir 2.72 1.40 -1.84; Ir -1.37 3.69 -1.46; Ir 1.37 3.69 -1.46"}}, "clean_surface": {"work_function_eV": {"r²SCAN+rVV10": 5.41, "PBEsol": 5.41, "RPBE": 5.15}}, "free_atom": {"moment_muB": {"r²SCAN+rVV10": 5.0, "PBEsol": 5.0, "RPBE": 5.0}, "has_fractional_occupations_in": ["PBEsol"]}, "notes_on_the_results": {"doubts": ["For the terrace site and clean slab, the program warned in r²SCAN+rVV10 that it couldn't rule out a lower magnetic state."]}, "run_times": ["r²SCAN+rVV10 relaxation of a bulk metal in the DFT code (1 atoms): 12 s on 8 vCPUs (AMD EPYC).", "r²SCAN+rVV10 relaxation of a clean slab (96 atoms): 2,454 s on 16 vCPUs (AMD EPYC).", "search for sites and paths on the learned potential PET-MAD-S v1.6.0 (97 atoms): 702 s on 8 vCPUs (AMD EPYC).", "r²SCAN+rVV10 single points that steer the search in the DFT code, 8 runs (97 atoms): 13 to 53 s each on one H100.", "search for sites and paths on the learned potential PET-MAD-S v1.6.0, corrected to the DFT points so far, 3 runs (97 atoms): 262 to 347 s each on 8 vCPUs (AMD EPYC, Intel Xeon).", "r²SCAN+rVV10 points that settle a minimum, and its search for lower states, in the DFT code, 3 runs (97 atoms): 102 to 138 s each on one H100.", "r²SCAN+rVV10 points that settle a saddle, and its search for lower states, in the DFT code, 4 runs (97 atoms): 118 to 162 s each on one H100.", "r²SCAN+rVV10 single point of a clean slab, with the search for lower states, in the DFT code (96 atoms): 2,422 s on 16 vCPUs (AMD EPYC).", "r²SCAN+rVV10 states of a free atom in the DFT code (1 atoms): 95 s on 8 vCPUs (AMD EPYC).", "r²SCAN+rVV10 single points for the adatom's vibrations in the DFT code, 6 runs (97 atoms): 35 to 50 s each on one H100.", "PBEsol relaxation of a bulk metal in the DFT code (1 atoms): 8 s on 8 vCPUs (AMD EPYC).", "PBEsol relaxation of a clean slab, 2 runs (96 atoms): 67 to 348 s each on 16 vCPUs (AMD EPYC).", "PBEsol single point of a clean slab, with the search for lower states, in the DFT code (96 atoms): 370 s on 16 vCPUs (AMD EPYC).", "PBEsol states of a free atom in the DFT code (1 atoms): 28 s on 8 vCPUs (AMD EPYC).", "PBEsol points that settle a minimum, and its search for lower states, in the DFT code, 3 runs (97 atoms): 33 to 35 s each on one H100.", "PBEsol points that settle a saddle, and its search for lower states, in the DFT code, 4 runs (97 atoms): 36 to 45 s each on one H100.", "RPBE relaxation of a bulk metal in the DFT code (1 atoms): 9 s on 8 vCPUs (AMD EPYC).", "RPBE relaxation of a clean slab, 2 runs (96 atoms): 52 to 372 s each on 16 vCPUs (AMD EPYC).", "RPBE single point of a clean slab, with the search for lower states, in the DFT code (96 atoms): 360 s on 16 vCPUs (AMD EPYC).", "RPBE states of a free atom in the DFT code (1 atoms): 17 s on 8 vCPUs (AMD EPYC).", "RPBE points that settle a minimum, and its search for lower states, in the DFT code, 3 runs (97 atoms): 35 to 38 s each on one H100.", "RPBE points that settle a saddle, and its search for lower states, in the DFT code, 4 runs (97 atoms): 37 to 67 s each on one H100."]}